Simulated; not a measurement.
{"formula": "LaVOTe2", "space_group": "C2/m", "property": "magnetic ground state among collinear orders", "method": {"name": "r²SCAN", "program": "dft", "known_error": "On metals of V to Ni other than oxides and halides in our tests, it told rightly whether a magnet has a net moment or is an antiferromagnet in 82 of 96, made strong magnets' net moments 14% too large on average, and gave moments to 13 of 22 that have no magnetic order. Its competing phases and elements may have used any of our builds. Put on one zero, their energies agreed within 0.13 meV per atom in nine of ten, but about one magnetic run in fifty ended in another state."}, "notes": ["The moments are spins alone, and a site's is that within a sphere whose radius is about 0.4 of its atom's shortest bond.", "A label such as V1 counts that element's sites, in the structure's order.", "The values with spin–orbit coupling rest on a further run, with no atom moved and the spins started along c. All the others leave it out.", "The polarisation is averaged over about 0.1 eV.", "Moments that are too large can reverse the polarisation's sign, as they do in iron.", "In our tests r²SCAN made most magnetic metals' net moments too large, a few by over half. A weak moment can be several times too large, and even a large one may not be real."], "caution": "Some of these results are doubtful; see the notes after them.", "values": {"magnetic_order": "ferromagnetic", "kind_of_order_is_decided_in_this_method": false, "net_moment_μB_per_formula_unit": 2.2, "magnetisation_T": 0.22, "site_moments_μB": {"V1": 2.19, "V2": 1.71, "Te1": -0.06, "Te2": -0.1}, "spin_polarisation_at_fermi_level_percent": 79, "with_spin_orbit": {"sizes_of_spin_moments_μB": {"V": {"from": 1.72, "to": 2.2}}, "net_spin_moment_μB_per_formula_unit": 2.23}, "without_it_on_the_same_k_points": {"sizes_of_spin_moments_μB": {"V": {"from": 1.71, "to": 2.19}}, "net_spin_moment_μB_per_formula_unit": 2.21}, "list_of_orders": [{"order": "parallel spins", "energy_meV_per_magnetic_atom": 0}, {"order": "spins opposed in none of the V1–V1 pairs at 4.11 Å, none of the V2–V2 pairs at 4.11 Å, none of the V1–V2 pairs at 5.05 Å and all of the V1–V1 pairs at 6.42 Å", "energy_meV_per_magnetic_atom": 8.7}, {"order": "spins opposed in none of the V1–V1 pairs at 4.11 Å, none of the V2–V2 pairs at 4.11 Å, half of the V1–V2 pairs at 5.05 Å and none of the V1–V1 pairs at 6.42 Å", "energy_meV_per_magnetic_atom": 13.8}, {"order": "spins opposed in all of the V1–V1 pairs at 4.11 Å, none of the V2–V2 pairs at 4.11 Å, half of the V1–V2 pairs at 5.05 Å and half of the V1–V1 pairs at 6.42 Å", "energy_meV_per_magnetic_atom": 35}]}, "structure": {"cell": {"a": 12.17, "b": 4.11, "c": 9.229, "beta": 92.24}, "sites": [["La", "4i", 0.2178, 0, 0.3317], ["V", "2a", 0, 0, 0], ["V", "2d", 0, 0.5, 0.5], ["O", "4i", 0.3374, 0, 0.5503], ["Te", "4i", 0.0563, 0, 0.7029], ["Te", "4i", 0.357, 0, 0.9461]], "relaxed_in": "r²SCAN", "starting_structure": "a calculated one, made by putting other elements into a structure from the Materials Project or the Crystallography Open Database and relaxing it with the learned potential PET-OMat"}, "ground_state": {"method": "r²SCAN", "program": "dft", "energy_above_hull_meV_per_atom": 58}, "notes_on_the_results": {"notes": ["By their coarse meshes of k-points, the list's energies can be several meV off.", "The magnetic order is undecided, since the lowest states are too close to rank with confidence. One of them has opposed spins and no net moment, and the values are for another.", "This is the lowest state found from 12 collinear starts. The list's distances and energies, per V, are from rougher runs with fewer k-points, on the structure relaxed from parallel spins. With the two compared states relaxed and with the full k-points, the best other state lies 1.7 meV per V higher. The list leaves out further states, from +19.7 up."]}}